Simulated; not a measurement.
{"formula": "Au3GaSn", "space_group": "C2/m", "property": "Mössbauer parameters", "of": {"nucleus": "119Sn"}, "method": {"name": "r²SCAN", "program": "dft", "known_error": "In our tests its isomer shifts missed 27 measured ones by 0.12 mm/s on average, and its splittings were typically a quarter off, and too large for tin(II)."}, "notes": ["The parameters are for atoms at rest. Velocities are for the γ ray of 23.87 keV. The splitting has the sign of eQVzz, for the excited level's tabulated quadrupole moment Q of −132 mb (Stone, IAEA, INDC(NDS)-0833, 2021).", "The isomer shift is against CaSnO₃ or SnO₂, from the density at the nucleus by a straight line that is fitted to the measured shifts of 27 sites. How well it ranks similar crystals hasn't been tested.", "Spin–orbit coupling is left out, which can move the gradients at and beside Au and Sn. In our tests it moved some heavy elements' by next to nothing, and Bi's in Bi₂Se₃ by over half."], "values": {"sites": {"Sn": {"isomer_shift_mm_per_s": 2.3, "quadrupole_splitting_mm_per_s": 0.67, "Vzz_1e21_V_per_m2": -7.87, "asymmetry": 0.43, "Vzz_axis": "along c (towards a neighbouring Au)"}}}, "structure": {"cell": {"a": 13.639, "b": 3.805, "c": 9.119, "beta": 121.45}, "sites": [["Au", "4i", 0.1032, 0, 0.4734], ["Au", "4i", 0.2354, 0, 0.2959], ["Au", "4i", 0.3856, 0, 0.9898], ["Ga", "4i", 0.4131, 0, 0.7267], ["Sn", "4i", 0.1354, 0, 0.8035]], "relaxed_in": "r²SCAN", "starting_structure": "a calculated one from the Alexandria database"}, "ground_state": {"method": "r²SCAN", "program": "dft", "energy_above_hull_meV_per_atom": 44, "magnetic_order": "none"}, "notes_on_the_results": {"notes": ["By Löwdin's projections, Sn's valence shell holds 1.65 s and 2.64 p electrons, of which the p orbital along the axis of Vzz holds 0.97 electrons, and the two across it 0.84 each on average. These counts move charge from anions to cations, so they compare only between sites with like neighbours, and to about 0.03 electron. In our tests an imbalance of under 0.2 electron followed the gradient poorly. In a few test crystals an s electron was worth about +3.6 mm/s of shift, and a p electron −0.4."]}, "run_times": {"this_property": ["r²SCAN single point with electric field gradients, 2 runs (10 atoms): 24 s (1,944 k-points) and 33 s (960 k-points) on 16 vCPUs.", "r²SCAN single point (10 atoms, 432 k-points): 16 s on 16 vCPUs (AMD EPYC).", "Together these used 19 vCPU-minutes."]}}